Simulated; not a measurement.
{"formula": "CaCuTi(PO4)3", "space_group": "R3c", "property": "electric field gradients and quadrupole couplings", "method": {"name": "r²SCAN", "program": "dft", "known_error": "In our tests on 74 crystals, none a known magnet or with a U, 83 quadrupole couplings lay typically 10% from the measured ones, but small ones can be far off, and in four salts with nearly degenerate d orbitals Fe's Mössbauer splittings were mostly 1.6 to 3 times too large."}, "notes": ["The gradients are for atoms at rest. Vzz is the tensor's principal value of largest size. A coupling is the size of eQVzz/h, for the isotope's tabulated quadrupole moment Q (Stone, IAEA, INDC(NDS)-0833, 2021). A site's number counts its element's sites in the structure's order.", "The gradients are those of the magnetic state, whose order, uneven filling of the orbitals or slight distortion can give a site a gradient or an asymmetry that the structure's symmetry forbids. Where it makes a site's atoms differ, the largest is given. An NQR line leaves out the hyperfine field of that order, which would split it.", "The remaining notes are on the crystal's structure and ground state.", "r²SCAN can choose the wrong magnetic order, or give one to a crystal that really has none."], "caution": "The crystal's structure or ground state is in some doubt; see the notes after the results.", "structure": {"cell": {"a": 8.509, "c": 21.642}, "sites": [["Ca", "6a", 0, 0, -0.0009], ["Cu", "6a", 0, 0, 0.1435], ["Ti", "6a", 0, 0, 0.3506], ["P", "18b", 0.0435, 0.3794, 0.4124], ["O", "18b", 0.0273, 0.209, 0.6866], ["O", "18b", 0.0306, 0.1913, 0.4121], ["O", "18b", 0.1537, 0.4734, 0.471], ["O", "18b", 0.1683, 0.4808, 0.7482]], "relaxed_in": "r²SCAN", "starting_structure": "a calculated one from the Materials Project"}, "values": {"sites": {"Ca": {"Vzz_1e21_V_per_m2": -5.47, "asymmetry": 0.0, "isotope": "43Ca", "quadrupole_coupling_size_MHz": 5.39, "highest_NQR_line_MHz": 1.16}, "Cu": {"Vzz_1e21_V_per_m2": 0.95, "asymmetry": 0.0, "Vzz_axis": "along c", "isotope": "63Cu", "quadrupole_coupling_size_MHz": 5.08, "highest_NQR_line_MHz": 2.54}, "Ti": {"Vzz_1e21_V_per_m2": -0.195, "asymmetry": 0.0, "isotope": "49Ti", "quadrupole_coupling_size_MHz": 1.17, "highest_NQR_line_MHz": 0.25}, "P": {"Vzz_1e21_V_per_m2": 1.45, "asymmetry": 0.69}, "O1": {"Vzz_1e21_V_per_m2": 11.1, "asymmetry": 0.52, "isotope": "17O", "quadrupole_coupling_size_MHz": 6.87, "highest_NQR_line_MHz": 1.97}, "O2": {"Vzz_1e21_V_per_m2": 9.41, "asymmetry": 0.39, "isotope": "17O", "quadrupole_coupling_size_MHz": 5.82, "highest_NQR_line_MHz": 1.7}, "O3": {"Vzz_1e21_V_per_m2": 9.35, "asymmetry": 0.11, "isotope": "17O", "quadrupole_coupling_size_MHz": 5.79, "highest_NQR_line_MHz": 1.73}, "O4": {"Vzz_1e21_V_per_m2": 10.0, "asymmetry": 0.75, "isotope": "17O", "quadrupole_coupling_size_MHz": 6.21, "highest_NQR_line_MHz": 1.71}}}, "ground_state": {"method": "r²SCAN", "program": "dft", "energy_above_hull_meV_per_atom": 48, "magnetic_order": "antiferromagnetic"}, "notes_on_the_results": {"notes": ["By Löwdin's projections, Cu's d orbitals hold 8.91 electrons, and dxy + dx²−y² − (dxz + dyz)/2 − dz² is −0.01, with z along the axis of Vzz. These counts move charge from anions to cations, so they compare only between sites with like neighbours, and to about 0.03 electron. A positive imbalance makes Vzz more positive, but uneven p orbitals, which aren't counted, often outweigh it.", "The remaining notes are on the crystal's structure and ground state.", "Without a U, the gap in r²SCAN of a compound with moments on an open d shell can be several times too narrow."]}, "run_times": {"this_property": ["r²SCAN single point with electric field gradients (36 atoms, 108 k-points, spin-polarised): 78 s on 16 vCPUs (AMD EPYC).", "r²SCAN single point (36 atoms, 108 k-points, spin-polarised): 54 s on 16 vCPUs (AMD EPYC).", "Together these used 35 vCPU-minutes."]}}